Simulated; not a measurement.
{"formula": "CsMgZn3As2P", "space_group": "Pmm2", "property": "band gap", "method": {"name": "HSE06, without phonons or spin–orbit coupling, but for the values that name the coupling", "program": "dft", "known_error": "In our tests on 27 semiconductors to which it gave under 1 eV, HSE06 missed the measured gap by 0.2 eV on average."}, "notes": ["In our tests on 16 gaps under 4 eV, HSE06 with the coupling was 0.2 eV narrower than measured on average, and it can be 1 eV narrower in an ionic crystal."], "values": {"band_gap_eV": 0.95, "gap_type": "direct", "valence_top_at": "Γ", "conduction_bottom_at": "Γ", "least_direct_gap_eV": 0.95, "band_gap_with_spin_orbit_eV": 0.89}, "structure": {"cell": {"a": 4.153, "b": 4.245, "c": 10.622}, "sites": [["Cs", "1a", 0, 0, 0], ["Mg", "1c", 0.5, 0, 0.3582], ["Zn", "1b", 0, 0.5, 0.3514], ["Zn", "1b", 0, 0.5, 0.6513], ["Zn", "1c", 0.5, 0, 0.6521], ["As", "1d", 0.5, 0.5, 0.2234], ["As", "1d", 0.5, 0.5, 0.7781], ["P", "1a", 0, 0, 0.5067]], "relaxed_in": "r²SCAN", "starting_structure": "a calculated one from the Open Quantum Materials Database"}, "ground_state": {"method": "r²SCAN", "program": "dft", "energy_above_hull_meV_per_atom": 6, "band_gap_eV": 0.54, "magnetic_order": "none"}, "notes_on_the_results": {"notes": ["The gap with spin–orbit coupling is HSE06's, less the 0.06 eV that the coupling takes from the gap in r²SCAN on this structure."]}, "run_times": {"this_property": ["HSE06 single point (8 atoms, 96 k-points): 28 s on 16 vCPUs (Intel Xeon).", "r²SCAN+SOC single point with band energies (8 atoms, 80 k-points, with a search for the band edges over many further k-points): 13 s on 16 vCPUs (AMD EPYC).", "Together these used 11 vCPU-minutes.", "Of these, the runs added for a study of the band edges with spin–orbit coupling (methods run: r²SCAN+SOC) used 3.5 vCPU-minutes.", "A calculation may also rest on runs that weren't added for it."]}}